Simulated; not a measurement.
{"subject": "A step of wet etching: the Si–Ge bond of SiH₃–GeH₃, attacked in water by H₃O⁺ (hydrolysis), with 3 further water molecules", "context": "The cluster is a free molecule that stands for one site of SiGe, with no lattice to hold it. The etchant is met in acid baths. Clusters and etchants are crossed systematically, so this needn't be a workable etch, and one step's rate isn't a film's etch rate.", "cluster_smiles": "[SiH3:1][GeH3:2]", "etchant_smiles": "[OH3+:3]", "numbered_atoms": "1 is the centre, 2 leaves it, and 3 or an atom like it attacks. Protons on N, O, S and halogens are free to move, so the names are of the starting forms.", "total_charge": 1, "method": {"search": "A learned potential (OrbMol-v2), with a correction for the solvent that we fitted to DFT, searched at random for the complexes, intermediates and saddles, with protons passing directly or by way of the other molecules. It kept only paths on which the named etchant breaks the named bond, though a water may bind the centre too, and which leave the cluster's other bonds whole. So an attack by another of the molecules, on another bond or on a capping group may be faster. Most of that search ran on a quicker network that we taught to copy the potential, which then refined the lowest. All structures are closed shells, so no path by way of radicals, or of the solid's own electrons and holes, was searched.", "structures_and_vibrations": "B3LYP-D4 in PySCF, in a C-PCM continuum of water with SMD's radii (but at least 2 Å for metals), then converged the lowest candidates, followed each saddle downhill to both its ends by relaxations in short steps, and gave the vibrations, by differences of its forces. Its basis is def2-SVP on H to F, and def2-TZVP on heavier atoms without the main groups' f functions, with diffuse functions on N, chalcogens and halogens. Every structure, vibration and energy here is from DFT or beyond. ", "energies": "Final energies are single points by PySCF, in the def2-TZVPD basis with density fitting, in SMD's continuum of water at 25 °C, with SMD18's radii for Br and I and at least 2 Å for each metal. Elements past Kr have def2's scalar-relativistic core potentials, and there is no other relativity, no spin–orbit coupling and no counterpoise correction. The second continuum is C-PCM, with 1.2 times the van der Waals radii (1.32 Å for H, and at least 2.4 Å for metals) and no surface tensions. The values in a vacuum are on the same structures. There most ions with two or more negative charges don't bind their last electrons, which only the basis holds in. CCSD(T) is a composite estimate of its basis limit in a vacuum, with ωB97M-V's solvation energy added: Hartree–Fock in quadruple zeta, MP2's correlation extrapolated from triple and quadruple zeta (both by PySCF), and Psi4's DLPNO-CCSD(T) less its local MP2 in triple zeta, with its normal cut-offs, but for a tight one on pairs and looser ones on triples. The bases are jun-cc-pV(n+d)Z for H, B to F and Al to Cl, cc-pwCVnZ for the d block, and aug-cc-pwCVnZ less its highest diffuse shell for the heavier p block, with core potentials from Cu on. The d block's outer cores and the heavier p block's d shells are correlated, and other cores are frozen. On 14 small reactions of ours, the local approximation was 0.014 eV (0.6% of their mean size) from canonical CCSD(T) on average, and at most 0.04 eV (3%), and bound every complex a little too weakly.", "charges_and_bond_orders": "Charges, Wiberg's bond orders (both in intrinsic atomic orbitals) and frontier levels are ωB97M-V's in SMD. Atoms are numbered by their lines in that point's own structure, and angles are in degrees.", "free_energies": "A free energy adds to each method's energy the zero-point and thermal terms of a rigid rotor and harmonic oscillator, with Grimme's free-rotor entropy for soft modes, at 1 mol/L. Each state is the lowest arrangement that was found for it, with no symmetry number or entropy of conformers, so values are for one bond. Changes of conformer and of hydrogen bonds, the moves of protons away from an intermediate's centre or within the reactants' and products' complexes, and a metal's uptake of water are all taken to be fast.", "barriers_and_rates": "The barrier is the largest rise in free energy along the path, from the separate reactants, their complex, or any intermediate that is reached before that rise's top. B3LYP-D4, with estimated thermal terms, judges which minima off the path are so reached. But where such a minimum seemed deep enough to raise the barrier, and its way in lay within about 30 kJ/mol of that top, ωB97M-V at 25 °C settles it for all methods. Every method's barrier is along the path that is lowest by ωB97M-V, which needn't be its own lowest. Rates are Eyring's, with no tunnelling or recrossing. The continuum is that of pure water at 25 °C at every temperature, which is a rough stand-in for a hot or concentrated bath, and its own entropy is counted in the energy. Bringing molecules together costs a gas's entropy here, so a barrier from the separate reactants probably grows too fast with temperature, by roughly 15 kJ/mol in 100 K, and these rates give no reliable activation energy."}, "known_errors": "These calculations missed their check against measurements, in every method. On 31 measured rates of molecules in water, ωB97M-V's barriers are 13 kJ/mol (17%) off on average, which is over a hundredfold in rate. It orders 49 of 53 clearly different pairs of molecules' rates rightly, but its differences are about as far off as the measured ones are large. Against 19 etch rates of Si, Ge and their compounds, each taken as one site's barrier, it's 27 kJ/mol (30%) off, and orders only 16 of 21 clear pairs rightly, so it doesn't predict selectivities. Its 22 activation energies are 30 kJ/mol (51%) too low on average. No molecule tested an oxidation, fluoride's attack on Si, or any bond of Si or Ge but Si–O, and nothing tested HfO₂, ZrO₂, a low-k film or any III–V compound but AlN. For bonds of Ge, ωB97M-V rightly makes SiGe slower than Si in TMAH, but with a barrier 40 kJ/mol (46%) too high. That of Ge in H₂O₂ is 57 (83%) too high, which wrongly makes it slower than Si there, though it really etches far faster. H₃O⁺ has to stay beside the bond, and one of its own few waters attacks, so its barrier is probably higher than in a bath. Water's own path also runs in such a bath, so a barrier above water's doesn't mean that this etchant slows the step. In our own tests, three new searches in place of the one, with an earlier and less thorough way of following them up, moved 102 barriers by 4 kJ/mol (6%) on average, 13 of them by over 10, and by at most 26. Converging and vibrating the structures again in a triple-zeta basis on every atom moved 21 smaller cases' barriers by 1.2 kJ/mol (1.4%) on average, and by at most 4. The forces leave out the grid's response. Adding it, on a finer grid, moved 34 structures' free energies by 0.3 kJ/mol on average (0.4% of a typical barrier), and by at most 3.", "separate_reactants": {"about": "The zero of every level is the cluster alone at 1 mol/L, and the etchant together with its waters at 1 mol/L, each in the continuum.", "cluster": {"centre": "Si1", "centre's_charge": 0.43, "centre's_neighbours": [{"atoms": "Si1–Ge2", "group": "GeH₃, which leaves", "length_ang": 2.39, "bond_order": 1.01, "charge": 0.23}, {"atoms": "Si1–H3", "group": "H", "length_ang": 1.486, "bond_order": 0.96, "charge": -0.13, "angle_from_the_leaving_atom": 110}, {"atoms": "Si1–H4", "group": "H", "length_ang": 1.486, "bond_order": 0.96, "charge": -0.13, "angle_from_the_leaving_atom": 110}, {"atoms": "Si1–H5", "group": "H", "length_ang": 1.486, "bond_order": 0.96, "charge": -0.13, "angle_from_the_leaving_atom": 110}], "highest_filled_eV": -10.049, "lowest_empty_eV": 1.314}, "etchant_with_its_waters": {"molecules": "H₃O⁺ + 3 H₂O", "highest_filled_eV": -12.24, "imaginary_modes_counted_as_real_per_cm": ["30i"]}}, "mechanism": "direct: no adduct of the new group was found to lie on the path", "lowest_path_found": [{"point": "the reactants' complex", "molecules": "GeSiH₆ + H₃O⁺ + 3 H₂O", "free_energy_at_25_C_kJ_per_mol": {"ωB97M-V": 33.7, "PBE0-D3(BJ)": 30.9, "r²SCAN-D4": 33.5, "LC-ωPBE-D3(BJ)": 32.0, "CCSD(T)": 35.8, "ωB97M-V in C-PCM": 48.6}, "energy_without_thermal_terms_by_ωB97M-V_kJ_per_mol": -19.8, "centre": "Si1", "centre's_charge": 0.43, "centre's_neighbours": [{"atoms": "Si1–Ge2", "group": "GeH₃, which leaves", "length_ang": 2.39, "bond_order": 1.01, "charge": 0.22}, {"atoms": "Si1–H7", "group": "H", "length_ang": 1.487, "bond_order": 0.96, "charge": -0.13, "angle_from_the_leaving_atom": 110}, {"atoms": "Si1–H8", "group": "H", "length_ang": 1.484, "bond_order": 0.96, "charge": -0.13, "angle_from_the_leaving_atom": 111}, {"atoms": "Si1–H9", "group": "H", "length_ang": 1.486, "bond_order": 0.96, "charge": -0.13, "angle_from_the_leaving_atom": 110}], "imaginary_modes_counted_as_real_per_cm": ["26i"]}, {"point": "saddle 1", "what": "Between the two ends of its descents, Si1–O5 forms, Si1–Ge2 breaks, H16 moves from O4 to Ge2 and H19 moves from O5 to O6.", "unstable_mode_per_cm": "567i", "that_mode_mostly_changes": ["O5–H19", "O6–H19"], "free_energy_at_25_C_kJ_per_mol": {"ωB97M-V": 158.7, "PBE0-D3(BJ)": 155.6, "r²SCAN-D4": 148.9, "LC-ωPBE-D3(BJ)": 171.7, "CCSD(T)": 171.4, "ωB97M-V in C-PCM": 173.0}, "energy_without_thermal_terms_by_ωB97M-V_kJ_per_mol": 108.0, "centre": "Si1", "centre's_charge": 0.88, "centre's_neighbours": [{"atoms": "Si1–Ge2", "group": "GeH₃, which leaves", "length_ang": 3.05, "bond_order": 0.29, "charge": -0.24}, {"atoms": "Si1–O5", "group": "OH", "length_ang": 1.772, "bond_order": 0.53, "charge": -0.77, "hydrogen_bonds_accepted": 1, "angle_from_the_leaving_atom": 175}, {"atoms": "Si1–H7", "group": "H", "length_ang": 1.472, "bond_order": 0.93, "charge": -0.14, "angle_from_the_leaving_atom": 74}, {"atoms": "Si1–H8", "group": "H", "length_ang": 1.469, "bond_order": 0.93, "charge": -0.15, "angle_from_the_leaving_atom": 83}, {"atoms": "Si1–H9", "group": "H", "length_ang": 1.473, "bond_order": 0.92, "charge": -0.16, "angle_from_the_leaving_atom": 83}], "other_changing_bonds": [{"atoms": "O4–H16", "length_ang": 1.046, "bond_order": 0.64}, {"atoms": "O5–H19", "length_ang": 1.218, "bond_order": 0.41}, {"atoms": "O6–H19", "length_ang": 1.201, "bond_order": 0.42}]}, {"point": "the products' complex", "molecules": "SiH₄O + GeH₄ + H₃O⁺ + 2 H₂O", "energy_without_thermal_terms_by_ωB97M-V_kJ_per_mol": -65.2, "centre": "Si1", "centre's_charge": 1.03, "centre's_neighbours": [{"atoms": "Si1–Ge2", "group": "GeH₄, which leaves", "length_ang": 4.408, "bond_order": 0, "charge": 0.39}, {"atoms": "Si1–O6", "group": "OH", "length_ang": 1.667, "bond_order": 0.72, "charge": -0.87, "hydrogen_bonds_accepted": 1}, {"atoms": "Si1–H7", "group": "H", "length_ang": 1.479, "bond_order": 0.94, "charge": -0.16}, {"atoms": "Si1–H8", "group": "H", "length_ang": 1.483, "bond_order": 0.92, "charge": -0.17}, {"atoms": "Si1–H9", "group": "H", "length_ang": 1.482, "bond_order": 0.91, "charge": -0.18}]}], "barrier": {"range_over_the_methods_kJ_per_mol": 24.1, "that_range_as_percent_of_ωB97M-V's_barrier": 15, "by_ωB97M-V_it_runs": "from the separate reactants to saddle 1", "its_parts_by_ωB97M-V_kJ_per_mol": {"energy_in_a_vacuum": 215.8, "the_continuum": -107.7, "zero_point_energy": -0.8, "thermal_enthalpy": -3.9, "minus_T_times_entropy": 55.4}, "the_same_rise_by_the_structures'_B3LYP-D4_kJ_per_mol": 170.7}, "rates": [{"celsius": 25, "barrier_by_ωB97M-V_kJ_per_mol": 158.7, "log10_of_the_rate_per_second_with_1_mol_per_L_of_etchant": {"ωB97M-V": -15.0, "r²SCAN-D4": -13.3, "LC-ωPBE-D3(BJ)": -17.3, "CCSD(T)": -17.2, "ωB97M-V in C-PCM": -17.5}, "log10_of_the_dilute_rate_constant_from_the_separate_reactants_by_ωB97M-V_L_per_mol_s": -15.0}, {"celsius": 80, "barrier_by_ωB97M-V_kJ_per_mol": 168.8, "log10_of_the_rate_per_second_with_1_mol_per_L_of_etchant": {"ωB97M-V": -12.1, "PBE0-D3(BJ)": -11.6, "r²SCAN-D4": -10.6, "LC-ωPBE-D3(BJ)": -14.0, "CCSD(T)": -14.0, "ωB97M-V in C-PCM": -14.2}}, {"celsius": 160, "barrier_by_ωB97M-V_kJ_per_mol": 183.3, "log10_of_the_rate_per_second_with_1_mol_per_L_of_etchant": {"ωB97M-V": -9.2, "PBE0-D3(BJ)": -8.8, "r²SCAN-D4": -8.0, "LC-ωPBE-D3(BJ)": -10.7, "CCSD(T)": -10.7, "ωB97M-V in C-PCM": -10.9}}], "net_reaction": {"about": "That bond's reaction with the neutral reagent, between separate molecules in the continuum with no explicit water, each at 1 mol/L but for water, which is pure. Against eight measured equilibria, ωB97M-V's net reactions are 28 kJ/mol (109%) too favourable for the four in which HF replaces a borate's OH, and 6 (47%) off on average for the rest.", "smiles": "O + [SiH3][GeH3] >> O[SiH3] + [GeH4]", "free_energy_at_25_C_kJ_per_mol": {"ωB97M-V": -68.0, "PBE0-D3(BJ)": -51.5, "r²SCAN-D4": -63.0, "LC-ωPBE-D3(BJ)": -59.4, "CCSD(T)": -63.8, "ωB97M-V in C-PCM": -72.0}, "energy_without_thermal_terms_by_ωB97M-V_kJ_per_mol": -53.3}, "other_saddles_or_held_points": {"about": "These are the structures' own B3LYP-D4 energies, with no thermal terms, above the reactants' complex. None is on the paths above.", "list": [{"between": ["the products' complex", "an intermediate with the bond broken and a new group on the centre"], "is_a_saddle": true, "energy_kJ_per_mol": 112.1, "changing_bonds_ang": ["Ge–H 2.07", "O–H 1.09"]}, {"between": ["the reactants' complex", "an adduct"], "is_a_saddle": true, "energy_kJ_per_mol": 146.4, "changing_bonds_ang": ["Si–Ge 2.57", "Si–O 1.82", "O–H 1.04", "O–H 1.51", "O–H 1.51", "O–H 1.04"]}, {"between": ["the reactants' complex", "an intermediate with the bond broken and a new group on the centre"], "is_a_saddle": true, "energy_kJ_per_mol": 146.5, "changing_bonds_ang": ["Si–Ge 3.00", "O–H 1.02", "O–H 1.02"]}, {"between": ["the products' complex", "an adduct"], "is_a_saddle": true, "energy_kJ_per_mol": 147.4, "changing_bonds_ang": ["Si–Ge 2.75", "O–H 1.03", "O–H 1.54"]}, {"between": ["the reactants' complex", "an intermediate with the bond broken and a new group on the centre"], "is_a_saddle": false, "energy_kJ_per_mol": 153.4, "changing_bonds_ang": ["Si–Ge 4.31"]}]}, "starts_in_the_search": 7821, "series": ["Si–GeH₃, with H or GeH₃ on the centre, in which what changes is the number of GeH₃ groups on the centre", "Si–GeH₃, with H or OH on the centre, in which what changes is the number of OH groups on the centre", "Si–GeH₃, with H or F on the centre, in which what changes is the number of F groups on the centre", "MH₃–M′H₃, in which what changes is the elements M and M′", "SiH₃–GeH₃ with each etchant"], "structures_ang": {"the separate cluster": ["Si -0.064 -1.006 -0.659", "Ge 0.063 0.990 0.649", "H -1.444 -1.201 -1.174", "H 0.865 -0.924 -1.816", "H 0.305 -2.189 0.162", "H -0.323 2.220 -0.197", "H 1.495 1.201 1.182", "H -0.896 0.911 1.854"], "the reactants' complex": ["Si 0.435 -2.632 0.525", "Ge -1.512 -1.300 0.136", "O 1.412 0.127 -2.126", "O -1.546 2.552 -0.564", "O 1.098 0.765 2.086", "O 0.906 1.826 -0.254", "H 0.435 -3.806 -0.387", "H 1.673 -1.850 0.288", "H 0.444 -3.126 1.927", "H -1.632 -0.172 1.180", "H -2.782 -2.171 0.230", "H -1.477 -0.655 -1.265", "H 0.610 -0.400 -2.280", "H 2.089 -0.521 -1.872", "H -1.684 3.097 -1.357", "H -0.066 2.119 -0.391", "H -2.088 1.759 -0.707", "H 1.360 1.411 2.762", "H 0.220 0.451 2.362", "H 0.982 1.401 0.673", "H 1.124 1.125 -0.967"], "saddle 1": ["Si 0.639 -1.267 0.074", "Ge -2.130 -1.983 1.133", "O 0.124 2.401 -0.332", "O -2.029 0.985 -0.115", "O 2.303 -0.911 -0.423", "O 2.611 1.427 -0.947", "H 0.745 -2.637 0.602", "H 0.535 -0.168 1.043", "H -0.087 -1.122 -1.200", "H -1.737 -2.491 2.576", "H -2.270 -3.379 0.408", "H -3.666 -1.703 1.395", "H 0.244 2.825 0.536", "H -2.425 0.883 -1.002", "H -0.086 3.133 -0.938", "H -1.871 0.024 0.268", "H -1.154 1.523 -0.210", "H 2.740 -1.493 -1.069", "H 2.514 0.257 -0.696", "H 3.266 1.838 -0.356", "H 1.734 1.858 -0.748"], "the products' complex": ["Si 0.014 -2.565 1.083", "Ge -1.213 0.029 -2.263", "O 0.869 2.403 -0.136", "O -1.046 1.181 1.413", "O 2.276 0.365 -0.092", "O 0.525 -0.981 1.175", "H 1.169 -3.328 0.563", "H -0.365 -3.057 2.430", "H -1.148 -2.687 0.172", "H -0.851 1.492 -2.577", "H -2.138 -0.020 -1.036", "H -1.940 -0.585 -3.474", "H 1.724 1.287 -0.151", "H 1.653 -0.270 0.423", "H 0.506 2.550 -1.026", "H -1.245 1.524 2.299", "H 0.069 -0.769 -1.977", "H 3.072 0.512 0.451", "H 0.106 2.090 0.412", "H -1.907 1.074 0.974", "H -0.129 -0.246 1.336"]}, "run_times": ["search by a learned potential (OrbMol-v2) plus a model of solvation, 2 runs (13 to 21 atoms): 310 to 2,500 s each on 16 vCPUs (AMD EPYC, Intel Xeon).", "convergence of saddles, with the descents to their ends, by B3LYP-D4 in C-PCM water, in PySCF, 7 runs (21 atoms): 398 to 1,290 s each on 8 vCPUs (AMD EPYC, Intel Xeon).", "relaxation of the lowest candidates by B3LYP-D4 in C-PCM water, in PySCF, 4 runs (21 atoms): 69 to 958 s each on 8 vCPUs (AMD EPYC, Intel Xeon).", "vibrations by B3LYP-D4 in C-PCM water, in PySCF, 3 runs (21 atoms): 320 to 387 s each on 16 vCPUs (AMD EPYC, Intel Xeon).", "def2-TZVPD single points in PySCF, in four functionals in SMD water, and in ωB97M-V also in C-PCM and a vacuum, 12 runs (3 to 21 atoms): 18 to 417 s each on 4 vCPUs (AMD EPYC, Intel Xeon).", "search by a learned potential (OrbMol-v2) plus a model of solvation, 4 runs (3 to 8 atoms): 10 to 20 s each on 4 vCPUs (AMD EPYC).", "relaxation of the lowest candidates by B3LYP-D4 in C-PCM water, in PySCF, 5 runs (3 to 13 atoms): 14 to 107 s each on 4 vCPUs (AMD EPYC).", "vibrations by B3LYP-D4 in C-PCM water, in PySCF, 5 runs (3 to 13 atoms): 7 to 149 s each on 4 vCPUs (AMD EPYC, Intel Xeon)."]}